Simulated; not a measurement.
{"formula": "BaAsS3", "space_group": "Pna2_1", "property": "band gap", "method": {"name": "HSE06, without phonons or spin–orbit coupling", "program": "dft", "known_error": "In our tests HSE06 closed several narrow gaps, of up to 0.3 eV, and an optical one of 0.75 eV. A zero can also be false where the real crystal has a lower symmetry."}, "notes": ["The calculation keeps the crystal's symmetry, so it could miss a gap that needs orbitals or charges to order, or atoms to pair."], "caution": "The crystal's structure or ground state is in some doubt; see the notes after the results.", "values": {"band_gap_eV": 0.0}, "structure": {"cell": {"a": 8.275, "b": 6.784, "c": 9.355}, "sites": [["Ba", "4a", 0.0848, 0.0446, 0], ["As", "4a", 0.0898, 0.5404, 0.2193], ["S", "4a", 0.0178, 0.4429, 0.5], ["S", "4a", 0.1954, 0.8203, 0.2829], ["S", "4a", 0.215, 0.8252, 0.7149]], "relaxed_in": "r²SCAN+rVV10", "starting_structure": "a calculated one from the Alexandria database"}, "ground_state": {"method": "r²SCAN+rVV10", "program": "dft", "energy_above_hull_meV_per_atom": 100, "band_gap_eV": 0.0, "magnetic_order": "none"}, "notes_on_the_results": {"notes": ["The valence and conduction bands overlap, by at least 0.05 eV.", "The remaining notes are on the crystal's structure and ground state.", "Another structure of this formula, one built by analogy with a form of BaPS₃, in space group P2_1/c, lies 95 meV per atom below the crystal.", "The ground state's bands, in r²SCAN+rVV10, touch or overlap only slightly, and that functional can close a real gap."]}, "run_times": {"this_property": ["HSE06 single point with band energies (20 atoms, 36 k-points, bands at 8 k-points): 68 s on 32 vCPUs (Intel Xeon)."]}}